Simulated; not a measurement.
{"formula": "K5NaO2Br2", "space_group": "Amm2", "property": "spin–orbit splittings at the band edges", "method": {"name": "r²SCAN with spin–orbit coupling", "program": "dft", "known_error": "In our tests on 11 semiconductors with no atom heavier than tellurium, r²SCAN's split-off energies were typically 5% under the measured ones (in Carrier and Wei, arXiv:cond-mat/0403409), while its gaps are usually too narrow, and its spin splittings have had only one test against measurement (Sakano et al., arXiv:1205.3005)."}, "notes": ["The bands, and so the gap, were made self-consistent with spin–orbit coupling, with no atom moved.", "The remaining notes are on the crystal's structure and ground state.", "The gap in r²SCAN+rVV10 is typically 20 to 30% too narrow, by our tests."], "values": {"r²SCAN_gap_without_the_coupling_eV": 1.7, "r²SCAN_gap_with_the_coupling_eV": 1.7, "valence_top_at": "Γ", "conduction_bottom_at": "Γ", "valence_spin_splitting_meV": 0, "valence_spin_splitting_coefficient_α_eV_Å": 0.06, "conduction_spin_splitting_meV": 0, "conduction_spin_splitting_coefficient_α_eV_Å": "under 0.05"}, "structure": {"cell": {"a": 5.208, "b": 9.54, "c": 10.368}, "sites": [["K", "2a", 0, 0, 0], ["K", "4d", 0, 0.2315, 0.2644], ["K", "4e", 0.5, 0.2331, 0.5102], ["Na", "2a", 0, 0, 0.5403], ["O", "4d", 0, 0.2286, 0.5153], ["Br", "2b", 0.5, 0, 0.2378], ["Br", "2b", 0.5, 0, 0.7739]], "relaxed_in": "r²SCAN+rVV10", "starting_structure": "a calculated one, made by putting other elements into a structure from the Materials Project or the Crystallography Open Database and relaxing it with the learned potential PET-OMat"}, "ground_state": {"method": "r²SCAN+rVV10", "program": "dft", "energy_above_hull_meV_per_atom": 13, "magnetic_order": "none"}, "notes_on_the_results": {"notes": ["Without the coupling, neither edge is a threefold level that lies clear of the other bands, so no split-off energy is given.", "Spins at the valence edge: the band's two branches lie within 1 meV of each other. Near Γ they part by 2αk, with a linear coefficient α of 0.06 eV Å along [1 0 0] and next to nothing across it. The spins keep mostly to one axis, along [0 1 0]. Their component along it makes up 100% of their squared length, with each direction of k weighted by its splitting squared. Rashba's pattern makes up 50% of the spins' squared length, with the same weights.", "Spins at the conduction edge: the band's two branches lie within 1 meV of each other. Near Γ they have no splitting that is linear in k, or one with a coefficient under 0.05 eV Å."]}, "run_times": {"this_property": ["r²SCAN single point, 2 runs (10 atoms): 12 s (48 k-points) and 19 s (144 k-points) on 4 vCPUs (Intel Xeon).", "r²SCAN single point with band energies, 2 runs (10 atoms, 48 k-points): 16 s (bands at 12 k-points) and 21 s (bands at 67 k-points) on 4 vCPUs (Intel Xeon).", "r²SCAN+SOC single point with band energies (10 atoms, 48 k-points, with a search for the band edges over many further k-points): 36 s on 16 vCPUs (Intel Xeon).", "Together these used 14 vCPU-minutes."]}}